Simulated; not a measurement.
{"material": "perovskite BaZrO₃ with 1 La for Ba and 1 N for O in 8 formula units, in the lowest arrangement found, stress-free", "wanted": "its permittivity, soft modes and gap, as a capacitor's dielectric", "series": ["perovskite BaMO₃ with 1 La for Ba and 1 N for O in 8 formula units, in the lowest arrangement found, stress-free: M changes", "perovskite BaZrO₃ with 1 La for Ba in 8 formula units, made neutral, in the lowest arrangement found, stress-free: what makes it neutral changes", "perovskite AZrO₃ with 1 La for A and 1 N for O in 8 formula units, in the lowest arrangement found, stress-free: A changes"], "method": "Plane-wave PAW DFT in VASP 6.6.1 (a patched build, r10), at 0 K and without spin, in a neutral periodic cell, Ba₇LaZr₈O₂₃N. It has a cutoff of 600 eV, mostly the GW potentials, a correction for Pulay stress, and 8 k-points, moved a quarter of a step off Γ. The learned potential PET-MAD relaxed all 2 distinct arrangements of the added and missing atoms. It then searched for distortions from 35 shaken starts, and PBEsol relaxed its lowest 3 minima and went on from the lowest. Each functional relaxed the atoms and the lattice itself, and went on downhill wherever a vibration at Γ was unstable, alone or with a strain, whose stiffness was taken from the learned potential. So only distortions with this cell's period were tried. Force constants are by central differences: along all 117 directions in PBEsol, and along the soft and polar ones (20 in r²SCAN+rVV10 and 22 in the LDA) in the others, with PBEsol's between the rest. Optical permittivities and Born charges are by perturbation theory, which VASP doesn't have for meta-GGAs. So each permittivity that is labelled r²SCAN+rVV10 has that functional's structure and forces, but PBEsol's optical part and Born charges on that structure. For fields of 1 MV/cm, the atoms are relaxed at fixed strain under the field's forces on their zero-field Born charges, with the symmetry that the field leaves. Gaps are on a finer mesh through Γ. A hybrid's is for the r²SCAN+rVV10 structure, as PBEsol's gap there plus the hybrid's change from it on a coarse mesh. The dielectric-dependent hybrid is PBE0 with its share of exact exchange set to 1 over PBEsol's mean optical permittivity there.", "definitions": "Permittivities are relative and at fixed strain, for one domain with classical ions at 0 K, and have no part from moving walls, hopping defects or carriers. a, b and c are the conventional axes of the ideal perovskite structure, as this cell deforms them. Where it shears them, values along a, b and c are along the three perpendicular directions that lie nearest to them. A mean is a third of the trace. A numerical range is for every force constant being 0.1 eV/Å² stiffer or softer, and a permittivity is given as over a value where a direction that carries a dipole is too flat to resolve. The permittivity between two fields is the change in electric displacement over the change in field, each applied to the relaxed cell. An axis's soft mode is the lowest transverse vibration that gives at least a tenth of the ions' permittivity along it, or else the one that gives most. Where several give about a tenth, a slight change in the forces can change which that is. A negative frequency is an imaginary one. A polar distortion is one that allows a polarisation which the ions on their ideal sites wouldn't, and may be only a dopant's off-centring. Shifts are from the nearest ideal sites, less the anions' mean shift. Their polarisation has no part from the electrons, and includes that of the atoms that move around a dopant or vacancy, which isn't ferroelectricity. Space groups hold within 0.012 Å, and coordinations are Hoppe's effective ones. A cell's framework is the bonds of the cations on Zr's sites, up to 1.3 times each one's mean length. The cell counts as its phase while it keeps most of the ideal framework's bonds, gains few others, and keeps roughly its shape, so it may be tilted, distorted, or rebuilt around a dopant.", "known_errors": ["Against measurements, where the first method is judged by marks that were set beforehand. In these checks alone, a cell with any polar distortion counts as having a 1/ε of 0, since none of the measured crystals is ferroelectric.", "1/ε of zirconates, hafnates, scandates and like perovskites at room temperature, in r²SCAN+rVV10, PBEsol and the LDA: 22 values are off by a mean 10%, 13% and 11%, or with signs −2.5%, −8% and −2.3% (mark 20%). That passes.", "1/ε between undoped oxides or their axes, in r²SCAN+rVV10, PBEsol and the LDA: 20 changes are off by 23%, 24% and 26% of their mean size (mark 50%); the sign is right in 20, 20 and 20 of 20 (mark 80%). That passes. Scored again afterwards, with each polar cell's own permittivity: 20 changes are off by 24%, 26% and 26% of their mean size; the sign is right in 20, 19 and 20 of 20.", "1/ε with doping or alloying, in rutile, perovskites and MgO, where Al in rutile has only a sign, in r²SCAN+rVV10, PBEsol and the LDA: 7 changes are off by 132%, 122% and 136% of their mean size (mark 50%); the sign is right in 8, 5 and 7 of 10 (mark 80%). That misses. Scored again afterwards, with each polar cell's own permittivity: 7 changes are off by 62%, 72% and 63% of their mean size; the sign is right in 8, 6 and 7 of 10.", "The permittivity in a field has no check against measurements for such oxides.", "Undoped oxides' soft modes at room temperature, in r²SCAN+rVV10, PBEsol and the LDA: 11 values are off by a mean 17%, 27% and 15%, or with signs −14%, −27% and −9% (mark 15%). That misses.", "Undoped oxides' lattice constants at room temperature, in r²SCAN+rVV10, PBEsol and the LDA: 12 values are off by a mean 0.2%, 0.3% and 1.2%, or with signs −0.2%, −0.3% and −1.2% (mark 0.5%). That passes.", "Undoped oxides' optical permittivity, which for the first method is PBEsol's on its structure, in r²SCAN+rVV10, PBEsol and the LDA: 7 values are off by a mean 15%, 16% and 15%, or with signs 15%, 16% and 15% (mark 10%). That misses.", "Undoped oxides' gaps, mostly optical ones, in HSE06, the dielectric-dependent hybrid, r²SCAN+rVV10, PBEsol and the LDA: 18 values are off by a mean 8%, 6%, 29%, 42% and 40%, or with signs −2.6%, 3.0%, −29%, −42% and −40% (mark 10%); 11 changes are off by 38%, 20%, 38%, 48% and 43% of their mean size (mark 50%); the sign is right in 10, 11, 10, 9 and 10 of 11 (mark 80%). That passes.", "A ferroelectric cell's permittivity is that of one frozen domain. So a dopant or strain that makes it more polar can lower it here, and yet raise it at room temperature, by bringing the Curie point nearer. No such permittivity has a check against measurements.", "A finer k-mesh moved a soft mode's force constant by up to 0.1 eV/Å² in rutile, anatase and SrTiO₃, which is about 3% of a permittivity of 100, and 30% of one of 1,000. Equivalent axes can differ by as much. Four cases were repeated whole on finer meshes, which moved their gaps by under 1%.", "In the first 63 repeats in Quantum ESPRESSO, with other potentials, PBEsol's 1/ε differed by a median 3%. Soft crystals differed more: KTaO₃'s permittivity was about 330 here and 2,500 there, and BaO's 109 and 75.", "A doped cell is one arrangement, and not an average over them. So the arrangement, and the cell's shape, can decide the sign of a change, and of a trend with the share.", "The learned potential slightly favours polar forms. Of the first 135 cells that were searched again from another seed, two ended lower, by 1 and 4 meV per formula unit. "], "doubts": ["Some of these results are doubtful; see the notes after them."], "static_permittivity_along_a_b_c": {"r²SCAN+rVV10": [52.6, 62.9, 62.9]}, "mean_static_permittivity": {"r²SCAN+rVV10": 59.5}, "principal_static_permittivities": {"r²SCAN+rVV10": [45.9, 50.1, 82.5]}, "its_share_of_the_ions'_permittivity": {"r²SCAN+rVV10": [0.17, 0.25, 0.25]}, "gap_eV": {"r²SCAN+rVV10": 2.94, "HSE06": 3.86, "dielectric-dependent hybrid": 4.14}, "dielectric-dependent_hybrid's_share_of_exact_exchange": 0.194, "space_group": {"r²SCAN+rVV10": "C2, whose arrangement is itself polar", "PBEsol": "P1, with a polar distortion", "LDA": "P1, with a polar distortion"}, "a_b_c_A": {"r²SCAN+rVV10": [4.207, 4.172, 4.172]}, "angles_deg": {"r²SCAN+rVV10": [90.1, 89.9, 89.9]}, "volume_per_formula_unit_A3": {"r²SCAN+rVV10": 73.22}, "mean_polar_shift_of_Zr_along_a_b_c_A": {"r²SCAN+rVV10": [0.0, -0.014, 0.014]}, "polarisation_of_the_ions'_shifts_by_formal_charges_uC_per_cm2": {"r²SCAN+rVV10": 5.0}, "mean_angle_at_the_anions_that_join_octahedra_deg": {"r²SCAN+rVV10": 167.6}, "what_explains_them_in_r²SCAN+rVV10": {"by_element": {"Ba": {"mean_bond_A": 2.92, "shortest_bond_A": 2.696, "coordination": 10.9, "largest_shift_A": 0.04}, "La": {"mean_bond_A": 2.728, "shortest_bond_A": 2.399, "coordination": 8.7}, "Zr": {"mean_bond_A": 2.105, "shortest_bond_A": 2.069, "coordination": 6.0, "largest_shift_A": 0.05}, "O": {"largest_shift_A": 0.4}, "N": {"largest_shift_A": 0.37}}, "framework's_bonds": {"ideal": 48, "lost": 0, "new": 0}, "valence_edge": {"over_the_mean_potential_at_the_oxygen_cores_eV": 122.57, "elements'_shares": {"N": 0.46, "O": 0.4, "Zr": 0.12}}, "conduction_edge": {"over_the_mean_potential_at_the_oxygen_cores_eV": 125.52, "elements'_shares": {"Zr": 0.86, "O": 0.06, "Ba": 0.05}}}, "changes": {"from": "perovskite BaZrO₃, stress-free", "1000 over the mean static permittivity": {"r²SCAN+rVV10": -3.8, "methods_agree_on_the_sign": "too close to tell"}, "the permittivity between fields of ±1 MV/cm along the most polarisable axis": {"r²SCAN+rVV10": 10.2, "methods_agree_on_the_sign": "yes"}, "the gap, in eV": {"r²SCAN+rVV10": -0.8, "HSE06": -0.89, "dielectric-dependent hybrid": -0.93, "methods_agree_on_the_sign": "yes"}}, "second_code": {"method": "PBEsol in Quantum ESPRESSO 7.5, with PseudoDojo's norm-conserving potentials at 100 Ry, on VASP's PBEsol structure and k-points. It has its own optical permittivity, Born charges and forces, with the ions free only along VASP's responses to fields. A negative inverse means that this structure is unstable there.", "1000_over_each_principal_static_permittivity": {"VASP": [13.5, 20.3, 21.4], "Quantum ESPRESSO": [15.0, 21.2, 22.5]}, "mean_optical_permittivity": {"VASP": 5.17, "Quantum ESPRESSO": 5.15}, "its_pressure_less_VASP's_GPa": 0.1}, "r²SCAN+rVV10_structure": {"cell_A": [[8.414, 0.008, 0.008], [0.008, 8.344, -0.005], [0.008, -0.005, 8.344]], "fractional_positions": {"Ba": "0.0000 0.9977 0.0023; 0.9979 0.9992 0.5003; 0.0021 0.4997 0.0008; 0.5000 0.0016 0.9984; 0.5022 0.0031 0.5027; 0.4978 0.4973 0.9969; 0.5000 0.4978 0.5022", "La": "0.0000 0.4851 0.5149", "Zr": "0.2507 0.2505 0.2510; 0.2445 0.2497 0.7497; 0.2488 0.7478 0.2512; 0.2496 0.7479 0.7493; 0.7504 0.2507 0.2521; 0.7555 0.2503 0.7503; 0.7512 0.7488 0.2522; 0.7493 0.7490 0.7495", "O": "0.2367 0.2256 0.0012; 0.0009 0.2504 0.2726; 0.2580 0.9998 0.2770; 0.2581 0.2863 0.4974; 0.2396 0.9980 0.7229; 0.2536 0.7731 0.9992; 0.0000 0.7603 0.2397; 0.2420 0.5000 0.2237; 0.2273 0.7096 0.4993; 0.9991 0.7274 0.7496; 0.2659 0.5017 0.7743; 0.7604 0.2771 0.0020; 0.5008 0.2606 0.2391; 0.7464 0.0008 0.2269; 0.7341 0.2257 0.4983; 0.5000 0.2422 0.7578; 0.7633 0.9988 0.7744; 0.7420 0.7230 0.0002; 0.5000 0.7412 0.2588; 0.7727 0.5007 0.2904; 0.7580 0.7763 0.5000; 0.4992 0.7609 0.7394; 0.7419 0.5026 0.7137", "N": "0.0000 0.2819 0.7181"}}, "notes_on_the_results": {"doubts": ["In r²SCAN+rVV10, PBEsol and the LDA a vibration that carries a dipole is so soft that the static permittivity along b (the most polarisable axis in PBEsol) is uncertain by more than 20%.", "The cell has a polar distortion in PBEsol and the LDA but not in r²SCAN+rVV10, so their static permittivities may lie on opposite sides of a polar instability.", "In PBEsol a field of 1 MV/cm seems to switch the cell to another polarisation or form, which may even lie slightly lower, so the permittivity between the fields includes that jump, and may not be reversible.", "In PBEsol and the LDA the cell is polar, so its permittivity may be a frozen ferroelectric's, and far from that at room temperature."]}, "run_times": ["a search with the learned potential PET-MAD (40 atoms): 294 s on 16 vCPUs (AMD EPYC).", "PBEsol permittivity and Born charges by perturbation theory in Quantum ESPRESSO (40 atoms): 3,237 s on 32 vCPUs (Intel Xeon).", "PBEsol forces on displaced atoms in Quantum ESPRESSO, 3 runs (40 atoms): 534 to 882 s each on 32 vCPUs (AMD EPYC, Intel Xeon)."]}